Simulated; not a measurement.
{"formula": "C12H30I4N2", "space_group": "C2/m", "property": "orbital make-up of the electronic states", "method": {"name": "r²SCAN+rVV10, with Löwdin's projections of the states", "program": "our DFT code", "known_error": "In our tests on 61 crystals, our DFT code and VASP agreed within 0.05 eV on a centre and 1 point on a share nine times in ten, but another choice of orbitals often changes a share by 10 to 60% of itself, and typically moves a centre by 0.1 eV, or by 0.3 for an early metal's d and 0.7 for a metal's p."}, "notes": ["Our DFT code projects the states on free atoms' orbitals, made orthogonal by Löwdin's method, and our own script averages over energy, so counts and shares are approximate.", "A shell's centre is the mean energy of the middle 80% of its filled states, over all its element's atoms, and its marks are the means around their 10% and 90% points. Its count includes its share of the bonds, so a formally empty shell has one too.", "What a shell has below the lowest energy that is counted, as in the 2s bands of N, O and F, is left out, so its count can be short.", "Energies are from the valence-band top, and states are counted down to −12 eV. A shell may have gaps between its marks, so its centre is a mean and needn't be a level. Weight in a distant band can pull a mark far out, and the centre too.", "The shares of the highest filled and the lowest empty state are means over any states that are degenerate with them. Those within 0.3 eV can differ, since a flatter band nearby can outweigh that state.", "The rest of the states lies in shells that aren't named, such as most elements' outer s, or in no orbital, as between the atoms.", "These states are calculated without spin–orbit coupling, which would split I 5p.", "The remaining notes are on the crystal's structure and ground state.", "In a crystal of molecules, the gap in r²SCAN+rVV10 was typically 35 to 45% narrower than by G₀W₀ in our tests.", "With spin–orbit coupling a gap in r²SCAN+rVV10 is usually too narrow, so it needn't be nearer the real one than the gap without."], "structure": {"cell": {"a": 25.712, "b": 7.533, "c": 5.627, "beta": 101.28}, "sites": [["C", "4i", 0.0283, 0, 0.071], ["C", "4i", 0.0686, 0, 0.9044], ["C", "4i", 0.1235, 0, 0.0612], ["C", "4i", 0.2191, 0, 0.1174], ["C", "8j", 0.1684, 0.1611, 0.7737], ["H", "4i", 0.2529, 0, 0.0268], ["H", "8j", 0.0347, 0.1172, 0.1886], ["H", "8j", 0.0623, 0.1178, 0.7883], ["H", "8j", 0.1293, 0.1186, 0.1756], ["H", "8j", 0.1333, 0.158, 0.6305], ["H", "8j", 0.1677, 0.2789, 0.8853], ["H", "8j", 0.204, 0.1589, 0.6957], ["H", "8j", 0.2193, 0.1188, 0.2279], ["N", "4i", 0.1693, 0, 0.9289], ["I", "4i", 0.3246, 0, 0.6703], ["I", "4i", 0.4481, 0, 0.5522]], "relaxed_in": "r²SCAN+rVV10", "starting_structure": "a measured one from the Crystallography Open Database"}, "values": {"filled_shells": {"C 2p": {"electrons_per_atom": 3.1, "centre_eV": -5.48, "lower_mark_eV": -8.6, "upper_mark_eV": -3.2}, "H 1s": {"electrons_per_atom": 0.7, "centre_eV": -5.66, "lower_mark_eV": -9.6, "upper_mark_eV": -3.3}, "N 2p": {"electrons_per_atom": 2.4, "centre_eV": -6.67, "lower_mark_eV": -8.4, "upper_mark_eV": -4.3}, "I 5p": {"electrons_per_atom": 5.4, "centre_eV": -0.83, "lower_mark_eV": -2.7, "upper_mark_eV": -0.1}}, "shares_within_0.3_eV_of_the_valence_band_top_percent": {"I 5p": 96, "C 2p": 2, "the rest": 2}, "shares_within_0.3_eV_of_the_conduction_band_bottom_percent": {"I 5p": 93, "H 1s": 1, "C 2p": 1, "the rest": 5}, "shares_of_the_highest_filled_state_percent": {"I 5p": 98, "C 2p": 1, "the rest": 1}, "shares_of_the_lowest_empty_state_percent": {"I 5p": 91, "H 1s": 2, "C 2p": 1, "the rest": 6}}, "ground_state": {"method": "r²SCAN+rVV10", "program": "our DFT code", "energy_above_hull_meV_per_atom": 84, "magnetic_order": "none"}, "notes_on_the_results": {"notes": ["The remaining notes are on the crystal's structure and ground state.", "Its volume ends 5% smaller than in the measured structure from which it began. The calculation leaves out thermal and zero-point expansion."]}, "run_times": {"this_property": ["Our DFT code, r²SCAN+rVV10 single point with density of states (48 atoms, 80 k-points, 640-point k-mesh for the density of states): 1.7 min on 16 vCPUs (AMD EPYC)."]}}